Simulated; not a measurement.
{"formula": "C3H9In", "space_group": "R-3", "property": "spin–orbit splittings at the band edges", "method": {"name": "r²SCAN with spin–orbit coupling", "program": "dft", "known_error": "In our tests on 11 semiconductors with no atom heavier than tellurium, r²SCAN's split-off energies were typically 5% under the measured ones (in Carrier and Wei, arXiv:cond-mat/0403409), while its gaps are usually too narrow, and its spin splittings have had only one test against measurement (Sakano et al., arXiv:1205.3005)."}, "notes": ["The bands, and so the gap, were made self-consistent with spin–orbit coupling, with no atom moved.", "The crystal has an inversion, which with time reversal keeps every level twofold, so no band's spins are split.", "Coordinates of k are in the reciprocal axes of the conventional cell.", "The remaining notes are on the crystal's structure and ground state.", "In a crystal of molecules, the gap in r²SCAN+rVV10 was typically 35 to 45% narrower than by G₀W₀ in our tests."], "values": {"r²SCAN_gap_without_the_coupling_eV": 4.35, "r²SCAN_gap_with_the_coupling_eV": 4.35, "valence_top_at": "near k = (0.83, −0.58, 0.42)", "conduction_bottom_at": "Γ", "valence_spin_splitting_meV": 0, "valence_spin_splitting_coefficient_α_eV_Å": 0, "conduction_spin_splitting_meV": 0, "conduction_spin_splitting_coefficient_α_eV_Å": 0}, "structure": {"cell": {"a": 21.79, "c": 6.295}, "sites": [["In", "18f", 0.0279, 0.2231, 0.1689], ["C", "18f", 0.008, 0.4149, 0.6716], ["C", "18f", 0.0598, 0.2134, 0.4881], ["C", "18f", 0.0604, 0.8651, 0.9996], ["H", "18f", -0.0007, 0.55, 0.4355], ["H", "18f", 0.0082, 0.3724, 0.5801], ["H", "18f", 0.0177, 0.2019, 0.6024], ["H", "18f", 0.0344, 0.607, 0.2102], ["H", "18f", 0.0418, 0.8959, 0.0871], ["H", "18f", 0.0706, 0.5109, 0.2014], ["H", "18f", 0.0721, 0.1707, 0.4944], ["H", "18f", 0.0818, 0.8415, 0.1089], ["H", "18f", 0.099, 0.8973, 0.8786]], "relaxed_in": "r²SCAN+rVV10", "starting_structure": "a measured one from the Crystallography Open Database"}, "ground_state": {"method": "r²SCAN+rVV10", "program": "dft", "energy_above_hull_meV_per_atom": 160, "magnetic_order": "none"}, "notes_on_the_results": {"notes": ["Without the coupling, neither edge is a threefold level that lies clear of the other bands, so no split-off energy is given.", "The remaining notes are on the crystal's structure and ground state.", "Its volume ends 6% smaller than in the measured structure from which it began. The calculation leaves out thermal and zero-point expansion."]}, "run_times": {"this_property": ["r²SCAN single point, 2 runs (78 atoms): 5 s (16 k-points) and 9 s (54 k-points) on 16 vCPUs (AMD EPYC).", "r²SCAN single point with band energies, 3 runs (78 atoms, 16 k-points): from 11 s (bands at 19 k-points) to 18 s (bands at 15 k-points) on 16 vCPUs, summing to 40 s.", "r²SCAN+SOC single point with band energies (78 atoms, 16 k-points, with a search for the band edges over many further k-points): 18 s on 16 vCPUs (AMD EPYC).", "Together these used 19 vCPU-minutes."]}}